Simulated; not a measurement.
{"formula": "Ga2Al2As2O9", "space_group": "Pbam", "property": "point defect", "of": {"defect": "Ga vacancy"}, "method": {"name": "r²SCAN supercell at one k-point, searched from several starting structures in PBEsol, corrected for its size, and set against HSE06's band edges", "program": "VASP 6.6.1, with our DFT code for the band edges and the permittivity, and pydefect 0.10.1 for the correction"}, "notes": ["Charges from +3 to −3 were calculated, in a supercell of 60 atoms whose images lie 9.6 Å apart. There, at one mean-value k-point, away from Γ, VASP relaxed 52 defect structures with PBEsol, and then, with r²SCAN, the best at each charge that the defect held. A relaxation stops, often at its first step in the second functional, once it is predicted to gain under 4 meV more in the first or 8 meV in the second, and that gain is counted. One that runs out of steps may have up to 50 meV left. The size correction (after Kumagai and Oba) uses a static permittivity of 10.0 to 11.3 by axis.", "Only the nearest neighbours are listed, so longer bonds may be left out.", "The remaining notes are on the crystal's structure and ground state.", "The gap in r²SCAN is typically 20 to 30% too narrow, by our tests."], "caution": "Some of these results are doubtful; see the notes after them.", "values": {"stable_charges": null, "transition_levels": null, "formation_energy_with_fermi_level_at_valence_band_top_eV": null, "formation_energy_with_fermi_level_in_mid_gap_eV": null}, "structure": {"cell": {"a": 7.787, "b": 7.935, "c": 5.645}, "sites": [["Ga", "4g", 0.1559, 0.3376, 0], ["Al", "4e", 0, 0, 0.245], ["As", "4h", 0.1892, 0.6851, 0.5], ["O", "2c", 0, 0.5, 0], ["O", "4g", 0.1177, 0.8988, 0], ["O", "4h", 0.1354, 0.9082, 0.5], ["O", "8i", 0.1501, 0.1942, 0.2664]], "relaxed_in": "r²SCAN", "starting_structure": "a guess, made by putting other elements into another crystal's structure, and relaxing or resizing it with learned potentials"}, "ground_state": {"method": "r²SCAN", "program": "our DFT code", "energy_above_hull_meV_per_atom": 0, "magnetic_order": "none"}, "notes_on_the_results": {"notes": ["The band edges are HSE06's, by our DFT code, 5.0 eV apart. Aligned by the mean electrostatic potential, HSE06's valence-band top lies 0.58 eV below r²SCAN's, and its conduction-band bottom 0.35 eV above r²SCAN's, whose gap is 4.07 eV with the supercell's settings. Unless it is said below, a deep level stays put while those edges move, so its depth changes by that edge's shift.", "The defect's levels aren't settled, since at a charge of +3 and +1 the whole cell rearranged. Started from the same rearrangement, the perfect supercell gains nothing that matters in PBEsol, so the rearrangement is the defect's own, and reaches too far for this cell.", "The study goes on without counting those runs of the defect, so none of the numbers below is settled. As the Fermi level rises through the gap, the defect's charge goes from +2 to −1, then −2, then −3. (+2/−1) isn't settled: at a charge of 0, its hole might trap itself in so polar a crystal, and no distortion that would trap it was calculated. Whatever that state's energy, the charges +1 and −1 cross 0.67 eV above the valence-band top and 4.32 eV below the conduction-band bottom, so the acceptor level is at least that deep. The charge of +2 may not be stable at all, since the state at a charge of 0 may lie lower. (−1/−2) isn't settled: it comes out 1.40 eV above the valence-band top and 3.60 eV below the conduction-band bottom, but would move towards the trapped hole's level by as much as that one is too deep. The crossing (−1/−3) doesn't depend on that, and lies 1.94 eV above the valence-band top. (−2/−3) lies 2.48 eV above the valence-band top and 2.52 eV below the conduction-band bottom: its hole traps itself on a single O (one with 1 As and 1 Ga neighbours). That comes from the closed shell's own orbital, counted from the band edge, which avoids the self-interaction that spreads such a carrier. This level moves with that edge, so HSE06's shift is no part of its depth.", "At a charge of −3, one O atom nearby moves 1.2 Å, and then has 1 Ga at 1.80 Å and 1 As at 1.86 Å. At a charge of −1, one O atom nearby moves 1.9 Å, and then has 1 As at 1.70 Å. At a charge of +2, with one unpaired electron and 94% of the atoms' spin on two O, one O atom nearby moves 1.9 Å, and then has 1 As at 1.70 Å, while one other O atom moves 1.1 Å, and two O have formed a bond of 1.32 Å. At a charge of −2 the defect has the trapped hole. 86% of its orbital is on one O. The O's bond to Ga, of 1.80 Å, hardly changes, and its bond to As, of 1.86 Å, lengthens by 1.44 Å. The angle between those two bonds closes from 128° to 98°. A bond breaks between one As and one O, which part from 1.86 to 3.29 Å.", "Formation energy, not settled: 3.52 eV with the Fermi level in mid-gap (4.85 eV at the valence-band top and −3.98 eV at the conduction-band bottom), under the conditions of growth that favour the defect most, with a chemical potential, counted from the element at 0 K, of −2.90 eV for Ga, in equilibrium with solid Ga₂O₃ from the Materials Project and solid AlAsO₄ from the Materials Project. Under the conditions that favour it least, it costs 0.92 eV more. Where the energy is below zero, the defect would form until it had moved the Fermi level.", "At a charge of −2 the defect can capture an electron from the conduction-band bottom, which frees 2.52 eV. Its luminescence isn't settled, since its levels aren't, so these numbers are only for information. The atoms then move, by 6.9 amu^½ Å in mass-weighted distance, and give 1.69 eV to phonons, so the emission peaks at 0.83 eV. Of that relaxation, 0.82 eV is the correction for the cell's size, mostly for the ions' polarisation beyond it. The motion and its forces are only those within the cell. By the forces that set off that motion, the phonons' mean energy is 42 meV, and so the Huang–Rhys factor is 40. That makes the band 0.63 eV wide at half its height in the cold, and 0.77 eV at 300 K. The two states' parabolas cross 0.10 eV up, which is the classical barrier to capture without light. Any error in HSE06's gap passes into these energies.", "At a charge of +3 and +1 at least one starting structure didn't settle, or rearranged the whole cell, and is left out. At a charge of −1 or above, the vacancy's holes can bond the anions around it in many ways. So further starting structures brought those anions together, or moved one towards the empty site. The most promising new structures, if any, were also relaxed in r²SCAN, and count where it finds them clearly lower. A still lower one isn't ruled out.", "These further numbers aren't settled. States at a charge of +3 and +1 aren't counted, since the whole cell rearranged. A state at a charge of 0 isn't counted, since this method can't put a further, loosely held hole on the same footing as the trapped first one. If they are counted, then by r²SCAN's own states, at +3, +2, +1, 0, −1, −2 and −3, without the trapped one, (+3/+1) lies 0.16 eV above the valence-band top, the metastable (0/−1) lies 0.66 eV above the valence-band top and (+1/−1) lies 1.49 eV above the valence-band top. A carrier in a wide orbital is counted from its band edge there, and moves with it from r²SCAN to HSE06. The energy of so spread a hole depends on the cell. At its one k-point, the perfect crystal's highest filled level lies 0.10 eV below the valence-band top."], "on_the_method": {"known_error": "This sort of defect wasn't checked systematically, but donors' levels deeper than 0.1 eV were 0.4 eV from measured ones on average, and anion vacancies' 0.6 eV; formation energies were 0.5 eV off for Schottky and Frenkel pairs, nearly all in halides, and a like calculation of neutral oxygen vacancies was 0.8 eV off."}}, "run_times": {"this_property": ["Our DFT code, r²SCAN single point (30 atoms, 24 k-points): 20 s on 4 vCPUs (Intel Xeon).", "Our DFT code, HSE06 single point with band energies (30 atoms, 16 k-points, bands at 2 k-points): 2.4 min on 16 vCPUs (Intel Xeon).", "Our DFT code, r²SCAN single point with band energies (30 atoms, 54 k-points, bands at 4 k-points): 34 s on 4 vCPUs (Intel Xeon).", "Our DFT code, r²SCAN DFPT Γ-point phonons, permittivity and Born charges with their ground state (30 atoms, 24 k-points, further k-points of its own for the field's response): 80 s on 16 vCPUs (Intel Xeon).", "pydefect, finite-size charge corrections, 69 runs: 1 to 3 s each on 4 vCPUs, summing to 2.5 min.", "Its runs, timed or not, include those on the perfect crystal, and any on an element, but not those behind its hull of competing phases."]}}